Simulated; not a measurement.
{"formula": "YNbPd2Sn2", "space_group": "Pmn2_1", "property": "relaxed structure and formation energy", "method": {"name": "r²SCAN", "program": "dft", "known_error": "On alloys and other crystals with few anions or none in our tests, it missed measured formation enthalpies by 0.05 eV per atom and volumes by 1.5% on average. Its competing phases and elements may have used any of our builds. Put on one zero, their energies agreed within 0.13 meV per atom in nine of ten, but about one magnetic run in fifty ended in another state."}, "notes": ["A learned potential took the relaxation's first steps, and DFT finished it. No distortion of lower symmetry was looked for, except any that an order of spins or orbitals brings, so the crystal may be unstable against one.", "The values with spin–orbit coupling rest on a further run, with no atom moved. All the others leave it out.", "The hull is built from a list of measured and predicted phases of these elements, in the same method. Most of those were relaxed by a learned potential and then loosely by DFT, which in a few left the potential's cell as it was.", "In our tests the cohesive energies of 22 transition metals missed by 0.4 eV per atom on average, and a compound carries its elements' errors in proportion.", "A label such as Pd1 counts that element's sites, in the structure's order.", "Our list of phases has no other structure of this formula, so none was compared.", "In an intermetallic compound, boride, carbide or silicide of a transition metal, the gap in r²SCAN can be too wide as well as too narrow."], "caution": "Some of these results are doubtful; see the notes after them.", "values": {"formation_energy_eV_per_atom": -0.677, "energy_above_hull_meV_per_atom": 30, "cohesive_energy_eV_per_atom": 4.89, "band_gap_eV": 0.45, "gap_is_direct": false, "least_direct_gap_eV": 0.59, "density_g_per_cm3": 8.03, "volume_Å3_per_atom": 21.8, "magnetic_order": "none", "formation_energy_with_spin_orbit_eV_per_atom": -0.677, "band_gap_with_spin_orbit_eV": 0.42, "least_direct_gap_with_spin_orbit_eV": 0.58, "dimensions_of_bonding": 3, "is_polar": true, "nearest_neighbours_Å": {"Nb–Pd": 2.58, "Pd–Sn": 2.65, "Y–Pd": 2.81}, "neighbours": {"Y": "4 Pd (2 at 2.81, 1 at 2.86 and 1 at 2.95 Å) and 6 Sn at 3.17 to 3.26 Å", "Nb": "4 Pd (1 at 2.58, 1 at 2.70 and 2 at 2.74 Å) and 6 Sn (3 at 3.15, 2 at 3.16 and 1 at 3.28 Å)", "Pd1": "4 Sn (1 at 2.65, 1 at 2.74 and 2 at 2.76 Å), 3 Nb (1 at 2.70 and 2 at 2.74 Å) and 1 Y at 2.95 Å", "Pd2": "1 Nb at 2.58 Å, 4 Sn (2 at 2.75, 1 at 2.77 and 1 at 3.00 Å) and 3 Y (2 at 2.81 and 1 at 2.86 Å)", "Sn1": "4 Pd (1 at 2.74, 2 at 2.75 and 1 at 3.00 Å), 2 Nb at 3.15 Å and 4 Y (1 at 3.17, 2 at 3.23 and 1 at 3.26 Å)", "Sn2": "4 Pd (1 at 2.65, 2 at 2.76 and 1 at 2.77 Å), 4 Nb (1 at 3.15, 2 at 3.16 and 1 at 3.28 Å) and 2 Y at 3.24 Å"}, "lowest_mixture_of_other_formulas": [{"formula": "Y13Pd40Sn31", "space_group": "P6/mmm", "share_of_atoms": 0.518, "formation_energy_eV_per_atom": -0.773, "structure_is_from": "the Materials Project"}, {"formula": "YPdSn", "space_group": "Pnma", "share_of_atoms": 0.259, "formation_energy_eV_per_atom": -0.989, "structure_is_from": "the Materials Project"}, {"formula": "Nb3Sn", "space_group": "Pm-3n", "share_of_atoms": 0.222, "formation_energy_eV_per_atom": -0.226, "structure_is_from": "the Materials Project"}], "energy_above_that_mixture_meV_per_atom": 30}, "structure": {"cell": {"a": 4.498, "b": 9.052, "c": 6.425}, "sites": [["Y", "2a", 0, 0.1219, 0], ["Nb", "2a", 0, 0.6238, 0.0054], ["Pd", "2a", 0, 0.3886, 0.2633], ["Pd", "2a", 0, 0.8554, 0.2385], ["Sn", "2a", 0, 0.1334, 0.4929], ["Sn", "2a", 0, 0.6206, 0.5158]], "relaxed_in": "r²SCAN", "before_relaxation": {"source": "a calculated one from the Open Quantum Materials Database", "space_group": "Pmn2_1", "cell": {"a": 4.504, "b": 9.052, "c": 6.428}, "sites": [["Y", "2a", 0, 0.1224, 0], ["Nb", "2a", 0, 0.6247, 0.0024], ["Pd", "2a", 0, 0.3878, 0.26], ["Pd", "2a", 0, 0.8576, 0.2392], ["Sn", "2a", 0, 0.1326, 0.4928], ["Sn", "2a", 0, 0.6204, 0.5126]]}}, "notes_on_the_results": {"notes": ["With a gap as narrow as this crystal's, r²SCAN can put the wrong valley lowest, as it does in Ge.", "The formation energy is relative to hcp Y (ferromagnetic in r²SCAN, unlike the real metal; the moments lower that metal by about 40 meV per Y atom), bcc Nb, fcc Pd (ferromagnetic in r²SCAN, unlike the real metal; the moments lower that metal by about 10 meV per Pd atom) and grey Sn.", "No moments survive from a start with parallel spins.", "The band gap is indirect, from Γ to the zone-boundary point k = (0.5, 0, 0). The least direct gap lies at Γ. Here k is in the reciprocal axes of the conventional cell."]}, "run_times": {"relaxation_and_ground_state": ["The learned potential PET-MAD, first guess at the structure, which DFT may not use (12 atoms): 13 s on 4 vCPUs (AMD EPYC).", "r²SCAN single point, 4 runs (12 atoms): from 13 s (48 k-points) to 32 s (192 k-points) on 4 vCPUs (AMD EPYC), summing to 91 s.", "r²SCAN relaxation (12 atoms, 80 k-points, 5 steps): 15 s on 16 vCPUs (AMD EPYC).", "r²SCAN single point with band energies (12 atoms, 96 k-points, bands at 115 k-points): 19 s on 16 vCPUs (AMD EPYC).", "r²SCAN single point with band energies, 2 runs (12 atoms, 96 k-points): 18 s (bands at 6 k-points) and 21 s (bands at 9 k-points) on 4 vCPUs (AMD EPYC).", "r²SCAN+SOC single point with band energies (12 atoms, 48 k-points, bands at 12 k-points): 23 s on 16 vCPUs (Intel Xeon).", "Together these used 25 vCPU-minutes."]}}